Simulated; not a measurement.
{"formula": "Rb2MnSe3", "space_group": "Cmcm", "property": "relaxed structure and formation energy", "method": {"name": "r²SCAN+rVV10", "program": "dft"}, "notes": ["A learned potential took the relaxation's first steps, and DFT finished it. No distortion of lower symmetry was looked for, except any that an order of spins or orbitals brings, so the crystal may be unstable against one.", "The hull is built from a list of measured and predicted phases of these elements, in the same method. Most of those were relaxed by a learned potential and then loosely by DFT, which in a few left the potential's cell as it was.", "In our tests the cohesive energies of 22 transition metals missed by 0.4 eV per atom on average, and a compound carries its elements' errors in proportion.", "A label such as Se1 counts that element's sites, in the structure's order.", "The formation energy is relative to bcc Rb, antiferromagnetic δ-Mn (lower in r²SCAN+rVV10 than its usual form) and trigonal Se.", "Our list of phases has no other structure of this formula, so none was compared.", "r²SCAN+rVV10 can give a metal moments that are too large, or that the real one lacks, and can choose the wrong order."], "caution": "Some of these results are doubtful; see the notes after them.", "values": {"formation_energy_eV_per_atom": -1.046, "energy_above_hull_meV_per_atom": 74, "cohesive_energy_eV_per_atom": 3.25, "band_gap_eV": 0.0, "states_at_fermi_level_per_eV_per_atom": 0.09, "unenhanced_sommerfeld_coefficient_mJ_per_K2_per_mol_of_atoms": 0.22, "density_g_per_cm3": 4.23, "volume_Å3_per_atom": 30.29, "magnetic_order": "ferromagnetic", "kind_of_order_is_decided_in_this_method": false, "net_moment_μB_per_formula_unit": 3.0, "dimensions_of_bonding": 3, "is_polar": false, "nearest_neighbours_Å": {"Mn–Se": 2.37, "Rb–Se": 3.44}, "neighbours": {"Rb": "7 Se at 3.44 to 3.74 Å and 1 Rb at 3.68 Å", "Mn": "5 Se (1 at 2.37 and 4 at 2.43 Å) [MnSe₅ square pyramid]", "Se1": "1 Mn at 2.37 Å and 6 Rb (2 at 3.49 and 4 at 3.74 Å)", "Se2": "2 Mn at 2.43 Å (93° apart) and 4 Rb (2 at 3.44 and 2 at 3.46 Å)"}, "shortest_distances_of_other_pairs_Å": {"Mn–Mn": 3.52}, "lowest_mixture_of_other_formulas": [{"formula": "Rb2Se3", "space_group": "Cmc2_1", "share_of_atoms": 0.417, "formation_energy_eV_per_atom": -0.967, "structure_is_from": "the Materials Project"}, {"formula": "Rb2Mn3Se4", "space_group": "Ibam", "share_of_atoms": 0.375, "formation_energy_eV_per_atom": -1.199, "structure_is_from": "the Materials Project"}, {"formula": "Rb2MnSe2", "space_group": "Ibam", "share_of_atoms": 0.208, "formation_energy_eV_per_atom": -1.282, "structure_is_from": "the Materials Project"}], "energy_above_that_mixture_meV_per_atom": 74}, "structure": {"cell": {"a": 12.313, "b": 9.064, "c": 6.514}, "sites": [["Rb", "8g", 0.1493, 0.1631, 0.25], ["Mn", "4c", 0, 0.5731, 0.25], ["Se", "4c", 0, 0.8352, 0.25], ["Se", "8e", 0.3639, 0, 0]], "relaxed_in": "r²SCAN+rVV10", "before_relaxation": {"source": "a calculated one from the Alexandria database", "space_group": "Cmcm", "cell": {"a": 12.782, "b": 9.201, "c": 6.524}, "sites": [["Rb", "8g", 0.1502, 0.1618, 0.25], ["Mn", "4c", 0, 0.576, 0.25], ["Se", "4c", 0, 0.8338, 0.25], ["Se", "8e", 0.3688, 0, 0]]}}, "notes_on_the_results": {"notes": ["The states at the Fermi level are averaged over about 0.1 eV. Its bands overlap so little that this average may be what gives it most of them, so they and the Sommerfeld coefficient are only rough.", "Through its 5 Se, Mn shares edges with 2 Mn. That count leaves out Rb.", "The relaxed crystal is itself among the listed phases, one from Alexandria.", "The magnetic order is undecided, since the lowest states are too close to rank with confidence.", "Any gap is under 0.05 eV, as the valence and conduction bands touch or nearly do.", "Its bands, in r²SCAN+rVV10, touch or overlap only slightly, and that functional can close a real gap."], "on_the_method": {"known_error": "On compounds with a large volume per atom in our tests, it missed measured formation enthalpies by 0.06 eV per atom and volumes by 1.7% on average. Its competing phases and elements may have used any of our builds. Put on one zero, their energies agreed within 0.13 meV per atom in nine of ten, but about one magnetic run in fifty ended in another state."}}, "run_times": {"relaxation_and_ground_state": ["The learned potential PET-OMat, first guess at the structure, which DFT may not use (12 atoms): 8 s on 4 vCPUs (Intel Xeon).", "r²SCAN+rVV10 single point (12 atoms, 24 k-points, spin-polarised): 26 s on 4 vCPUs (Intel Xeon).", "r²SCAN+rVV10 single point, 18 runs (spin-polarised): from 8 s (12 atoms, 144 k-points, light settings) to 3.0 min (48 atoms, 64 k-points, light settings) on 16 vCPUs, summing to 8.7 min.", "r²SCAN+rVV10 relaxation, 4 runs (spin-polarised): from 15 s (12 atoms, 240 k-points, 4 steps) to 73 s (24 atoms, 120 k-points, 4 steps) on 16 vCPUs, summing to 2.5 min.", "r²SCAN+rVV10 single point with band energies, 4 runs (12 atoms, 240 k-points, spin-polarised): from 25 s (bands at 51 k-points) to 37 s (bands at 82 k-points) on 16 vCPUs (Intel Xeon), summing to 2.1 min.", "Together these used 3.6 vCPU-hours."]}}